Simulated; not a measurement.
{"formula": "Y2MoO6", "space_group": "C2/c", "property": "dielectric response", "method": {"name": "r²SCAN perturbation theory, at 0 K", "program": "dft", "known_error": "In our tests against measurements, in r²SCAN, electronic permittivities under 5, in transition metals' compounds, were typically 10% off (4 crystals), and static ones under 20 were 4% off (85, mostly measured at room temperature)."}, "notes": ["The indices and the reflectance, at normal incidence, hold well below the gap and above the vibrations, and the polarisability is by Clausius and Mossotti's relation. A single permittivity is a mean over directions, and the single index and the reflectance follow from the mean electronic permittivity. The principal indices are listed lowest first, and the birefringence is their spread.", "Tensors have x along a and y in the plane of a and b, and a Born tensor is that of the atom at its site's listed position, with a row for each direction of the field. An element's sites are numbered in the structure's order.", "The listed frequencies are harmonic, at Γ and transverse, with each degenerate set given once. Stability away from Γ wasn't calculated.", "The remaining notes are on the crystal's structure and ground state.", "The gap in r²SCAN is typically 20 to 30% too narrow, by our tests."], "values": {"static_permittivity": 17.5, "electronic_permittivity": 4.37, "ionic_permittivity": 13.1, "refractive_index": 2.09, "principal_refractive_indices": [2.05, 2.095, 2.127], "birefringence": 0.077, "reflectance_below_the_gap": 0.125, "electronic_polarisability_Å3_per_formula_unit": 14.5, "static_permittivity_tensor": [[22.0, 0, -1.3], [0, 13.9, 0], [-1.3, 0, 16.5]], "electronic_permittivity_tensor": [[4.53, 0, 0], [0, 4.2, 0], [0, 0, 4.39]], "born_charges_e": [{"site": "Y1", "mean": 3.98, "tensor": [[4.22, 0, 0.26], [0, 4.02, 0], [0.5, 0, 3.7]]}, {"site": "Y2", "mean": 4.26, "tensor": [[4.83, 0, -0.2], [0, 3.56, 0], [0.08, 0, 4.39]]}, {"site": "Y3", "mean": 4.18, "tensor": [[3.93, -0.1, 0.19], [0.26, 4.23, -0.61], [-0.45, 0.12, 4.37]]}, {"site": "Mo", "mean": 5.26, "tensor": [[5.85, 0.27, -0.26], [0.42, 4.8, -0.3], [0.14, -0.2, 5.13]]}, {"site": "O1", "mean": -2.53, "tensor": [[-2.66, 0.01, 0.15], [-0.01, -2.63, 0.01], [0.03, -0.06, -2.28]]}, {"site": "O2", "mean": -2.01, "tensor": [[-2.57, 1.18, 0.37], [1.12, -2.33, 0.05], [0.29, -0.04, -1.13]]}, {"site": "O3", "mean": -2.62, "tensor": [[-2.89, 0, 0.23], [-0.01, -2.49, 0.2], [0.36, 0.12, -2.5]]}, {"site": "O4", "mean": -2.11, "tensor": [[-1.34, -0.23, -0.35], [-0.08, -1.69, -0.78], [-0.48, -0.81, -3.29]]}, {"site": "O5", "mean": -2.16, "tensor": [[-1.73, 0.33, -0.87], [0.21, -1.72, 0.79], [-0.77, 0.66, -3.02]]}, {"site": "O6", "mean": -2.13, "tensor": [[-3.12, -0.95, 0.52], [-1.19, -1.96, 0.13], [0.59, 0.25, -1.32]]}], "infrared_active_frequencies_cm-1": [92, 106, 114, 120, 124, 141, 154, 155, 160, 170, 171, 172, 183, 202, 206, 212, 232, 233, 245, 249, 260, 271, 271, 285, 305, 322, 336, 337, 348, 374, 377, 380, 397, 416, 440, 454, 454, 478, 495, 521, 524, 572, 621, 703, 714, 739, 753, 781, 798, 849, 859], "permittivity_that_each_adds": [1.02, 0.0, 0.36, 0.18, 0.02, 0.0, 1.16, 0.49, 0.01, 1.54, 0.29, 0.36, 1.33, 0.06, 0.2, 0.03, 0.26, 0.1, 0.26, 0.35, 0.09, 0.48, 0.16, 0.44, 0.7, 0.2, 0.16, 0.32, 0.06, 0.16, 0.02, 0.1, 0.05, 0.2, 0.06, 0.45, 0.02, 0.21, 0.06, 0.28, 0.03, 0.02, 0.0, 0.15, 0.32, 0.0, 0.16, 0.05, 0.12, 0.01, 0.03], "other_optical_frequencies_cm-1": [94, 98, 111, 115, 117, 124, 144, 146, 151, 157, 158, 169, 178, 183, 186, 196, 203, 212, 218, 244, 244, 257, 258, 269, 281, 288, 289, 318, 334, 351, 371, 371, 380, 393, 400, 403, 403, 441, 445, 453, 491, 501, 516, 532, 593, 599, 721, 729, 742, 769, 791, 842, 867, 874], "highest_polar_longitudinal_frequency_cm-1": 880}, "structure": {"cell": {"a": 16.381, "b": 11.032, "c": 5.353, "beta": 108.41}, "sites": [["Y", "4e", 0, 0.1077, 0.25], ["Y", "4e", 0, 0.6358, 0.25], ["Y", "8f", 0.1679, 0.1162, 0.8789], ["Mo", "8f", 0.1545, 0.3594, 0.4399], ["O", "8f", 0.0722, 0.2355, 0.5838], ["O", "8f", 0.08, 0.4682, 0.4872], ["O", "8f", 0.0917, 0.0187, 0.0787], ["O", "8f", 0.106, 0.2801, 0.1339], ["O", "8f", 0.2281, 0.296, 0.7408], ["O", "8f", 0.2354, 0.4482, 0.3643]], "relaxed_in": "r²SCAN", "starting_structure": "a measured one from the Crystallography Open Database"}, "ground_state": {"method": "r²SCAN", "program": "dft", "energy_above_hull_meV_per_atom": 0, "magnetic_order": "none"}, "notes_on_the_results": {"notes": ["Of the 13.1 that the ions add to the mean permittivity, 1.54 comes from the vibration at 170 cm⁻¹ (kinetic energy 68% Y and 27% O), 1.33 from that at 183 cm⁻¹ (63% Y, 26% O and 11% Mo) and 1.16 from that at 154 cm⁻¹ (45% O, 36% Y and 19% Mo). The lowest vibration that adds 0.1 or more is at 92 cm⁻¹ (45% Y, 32% Mo and 24% O), and adds 1.02. The polar vibrations' mean frequency, weighted by what each adds and taken over inverse squares, is 179 cm⁻¹.", "The lowest optical vibration's kinetic energy is 45% Y, 32% Mo and 24% O, and the highest one's 88% O and 12% Mo.", "The structure's symmetry forbids piezoelectricity."]}, "run_times": {"this_property": ["r²SCAN DFPT Γ-point phonons, permittivity and Born charges with their ground state (36 atoms, 36 k-points, 288-point k-mesh for the field's response in a reduced basis): 87 min on 16 vCPUs (Intel Xeon)."]}}